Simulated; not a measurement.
{"formula": "BaLa2S4", "space_group": "Pnma", "property": "spin–orbit splittings at the band edges", "method": {"name": "r²SCAN with spin–orbit coupling", "program": "dft", "known_error": "In our tests on 11 semiconductors with no atom heavier than tellurium, r²SCAN's split-off energies were typically 5% under the measured ones (in Carrier and Wei, arXiv:cond-mat/0403409), while its gaps are usually too narrow, and its spin splittings have had only one test against measurement (Sakano et al., arXiv:1205.3005)."}, "notes": ["The bands, and so the gap, were made self-consistent with spin–orbit coupling, with no atom moved.", "The crystal has an inversion, which with time reversal keeps every level twofold, so no band's spins are split.", "The remaining notes are on the crystal's structure and ground state.", "The gap in r²SCAN+rVV10 is typically 20 to 30% too narrow, by our tests."], "values": {"r²SCAN_gap_without_the_coupling_eV": 2.24, "r²SCAN_gap_with_the_coupling_eV": 2.22, "valence_top_at": "Γ", "conduction_bottom_at": "Γ", "valence_spin_splitting_meV": 0, "valence_spin_splitting_coefficient_α_eV_Å": 0, "conduction_spin_splitting_meV": 0, "conduction_spin_splitting_coefficient_α_eV_Å": 0}, "structure": {"cell": {"a": 11.976, "b": 4.318, "c": 14.998}, "sites": [["Ba", "4c", 0.236, 0.25, 0.1559], ["La", "4c", 0.3951, 0.25, 0.3995], ["La", "4c", 0.4379, 0.25, 0.8888], ["S", "4c", -0.0037, 0.25, 0.2815], ["S", "4c", 0.1503, 0.25, 0.5085], ["S", "4c", 0.2253, 0.25, 0.8116], ["S", "4c", 0.4406, 0.25, 0.5855]], "relaxed_in": "r²SCAN+rVV10", "starting_structure": "a calculated one from the Alexandria database"}, "ground_state": {"method": "r²SCAN+rVV10", "program": "dft", "energy_above_hull_meV_per_atom": 0, "magnetic_order": "none"}, "notes_on_the_results": {"notes": ["Without the coupling, neither edge is a threefold level that lies clear of the other bands, so no split-off energy is given."]}, "run_times": {"this_property": ["r²SCAN single point (28 atoms, 12 k-points): 35 s on 4 vCPUs (AMD EPYC).", "r²SCAN single point (28 atoms, 60 k-points): 20 s on 16 vCPUs (AMD EPYC).", "r²SCAN single point with band energies (28 atoms, 12 k-points, bands at 45 k-points): 35 s on 16 vCPUs (AMD EPYC).", "r²SCAN single point with band energies (28 atoms, 12 k-points, bands at 4 k-points): 48 s on 4 vCPUs (AMD EPYC).", "r²SCAN+SOC single point with band energies (28 atoms, 12 k-points, with a search for the band edges over many further k-points): 87 s on 16 vCPUs (AMD EPYC).", "Together these used 43 vCPU-minutes."]}}